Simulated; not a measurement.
{"formula": "SiB3", "space_group": "Imma", "property": "point defect", "of": {"defect": "P on Si's site", "site": ["Si", "8i", 0.2315, 0.25, 0.5637]}, "method": {"name": "HSE06 supercell at one k-point, with the atoms held where r²SCAN left them after a search in PBEsol, and corrected for its size", "program": "VASP 6.6.1, with our DFT code for the band gap and the permittivities, our DFT code for the step to the valence-band top, and pydefect 0.10.1 for the correction", "known_error": "Twenty donors' levels were 0.13 eV from measured ones on average, but the eight deeper than 0.1 eV were 0.3 off and the worst 1.2. Any check of this hybrid's levels against measurement, here or in the notes, used r²SCAN's step from the supercell's highest filled level to the valence-band top. None was repeated with the hybrid's own step, which is used here. That step is calculated in our DFT code, and is taken to be the same in VASP."}, "notes": ["Only the nearest neighbours are listed, so longer bonds may be left out.", "The remaining notes are on the crystal's structure and ground state.", "The gap in r²SCAN is typically 20 to 30% too narrow, by our tests."], "values": {"host_band_gap_eV": 2.18, "stable_charges": [1, 0], "transition_levels": [{"charges": "+1/0", "above_valence_band_eV": 1.53, "below_conduction_band_eV": 0.65}]}, "structure": {"cell": {"a": 8.363, "b": 12.555, "c": 6.205}, "sites": [["Si", "8h", 0, 0.1545, 0.0025], ["Si", "8i", 0.2315, 0.25, 0.5637], ["B", "8h", 0, 0.0691, 0.7286], ["B", "8h", 0, 0.0744, 0.2764], ["B", "16j", 0.1107, 0.1126, 0.5027], ["B", "16j", 0.1749, 0.0016, 0.3447]], "relaxed_in": "r²SCAN", "starting_structure": "a calculated one from the Materials Project"}, "ground_state": {"method": "r²SCAN", "program": "our DFT code", "energy_above_hull_meV_per_atom": 0, "magnetic_order": "none"}, "notes_on_the_results": {"notes": ["Charges from +1 to −1 were calculated, in a supercell of 128 atoms whose images lie 10.4 Å apart. There, at one mean-value k-point, away from Γ, VASP relaxed ten defect structures with PBEsol, and then, with r²SCAN, the best at each charge that the defect held. A relaxation stops, often at its first step in the second functional, once it is predicted to gain under 4 meV more in the first or 8 meV in the second, and that gain is counted. One that runs out of steps may have up to 50 meV left. The size correction (after Kumagai and Oba) uses a static permittivity of 8.9 to 15.3 by axis. Of two sites it is on the one that is lowest at a charge of +1, by 0.48 eV in PBEsol. Its other charges were started only there, and on another site its levels may differ.", "VASP then ran HSE06 on two of the defect's structures and on the perfect cell, with the atoms held. Those are the states that were stable in r²SCAN or might become so, and the hybrid hasn't tested any other charge. The valence-band top is the perfect cell's highest level, moved by HSE06's own step from its k-point to the true top, and the gap of 2.2 eV is HSE06's by our DFT code. The step from the perfect cell's highest filled level to the valence-band top is 0.17 eV, by two HSE06 runs in our DFT code on r²SCAN's structures: the perfect supercell at its one k-point, and the crystal's own cell on a k-mesh. Having only one k-point shifts that level, usually downwards through the exact exchange, and counting the step from it cancels that error.", "As the Fermi level rises through the gap, the defect's charge goes from +1 to 0. (+1/0) lies 1.53 eV above the valence-band top and 0.65 eV below the conduction-band bottom. No negative state was found to be stable in the gap.", "Counting from the valence-band top, the study from r²SCAN's energies, in the same gap, has (+1/0) at 1.59 eV.", "At a charge of +1, it has 2 B at 2.02 Å and 1 Si at 2.30 Å, where Si had 2 B at 2.03 Å and 1 Si at 2.33 Å. At a charge of 0, with one unpaired electron and 52% of the atoms' spin on two Si and one P, it has 2 B at 1.94 to 2.02 Å and 1 Si at 2.30 Å, where Si had 2 B at 2.03 Å and 1 Si at 2.33 Å."]}, "run_times": {"this_property": ["Our DFT code, r²SCAN single point (32 atoms, 32 k-points): 9 s on 4 vCPUs (AMD EPYC).", "Our DFT code, HSE06 single point with band energies (32 atoms, 36 k-points, bands at 2 k-points): 71 s on 16 vCPUs (AMD EPYC).", "Our DFT code, r²SCAN single point with band energies (32 atoms, 75 k-points, bands at 4 k-points): 5 s on 16 vCPUs (AMD EPYC).", "Our DFT code, r²SCAN DFPT Γ-point phonons, permittivity and Born charges with their ground state (32 atoms, 72 k-points, further k-points of its own for the field's response): 85 s on 16 vCPUs (AMD EPYC).", "pydefect, finite-size charge corrections, 10 runs: 2 to 3 s each on 4 vCPUs, summing to 24 s.", "Our DFT code, HSE06 single point of the perfect supercell for the step to the valence-band top (128 atoms, 1 k-point): 11 s on 16 vCPUs (Intel Xeon).", "Our DFT code, HSE06 single point with band edges for the step to the valence-band top (32 atoms, 80 k-points): 15 s on 16 vCPUs (Intel Xeon).", "Its runs, timed or not, include those on the perfect crystal, and the semilocal search for the defect's structures."]}}